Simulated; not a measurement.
{"material": "In₀.₁₂₅Al₀.₈₇₅N/GaN on Al₀.₂₅Ga₀.₇₅N(10−10)", "family": "junctions of wurtzite nitrides and oxides", "design": {"substrate": "Al0.25Ga0.75N", "face": "10-10", "first": "In0.125Al0.875N", "second": "GaN"}, "junction": "In₀.₁₂₅Al₀.₈₇₅N/GaN on Al₀.₂₅Ga₀.₇₅N(10−10)", "substrate": "Al0.25Ga0.75N", "face": "10-10", "method": "VASP. Each layer is strained to the substrate's lattice and relaxed in r²SCAN+rVV10. Its band edges are HSE06's, plus the shift that spin–orbit coupling gives the valence edge in r²SCAN. A superlattice of the two, relaxed in r²SCAN, lines them up. An alloy's conduction edge is the centre of its lowest unfolded valley.", "check_against_measurements": {"summary": "Against ten measured wurtzite junctions, all with GaN or ZnO as one side, changes in the barrier for holes were worse than predicting none. That comes from ScAlN on GaN, which missed a second-hand value (Jin et al., 2020, as quoted by Lonergan et al., 2026) by 0.79 eV. Our DFT code gives the same barrier within 0.01, and the cause is unchecked. Scandium was left out of these rules after that was seen. The other nine missed by 0.07 on average, where their measured barriers average only 0.11 and none is over 0.25, so they miss the bar too. Of four barriers for electrons, two came out at about half the measured value, and one at over twice it. Larger barriers are unchecked, and the gaps weren't scored.", "properties": {"barrier for electrons": {"bar": "missed, with only four measured junctions against the six needed, which were 0.18 eV off on barriers that average 0.33", "least_change_taken_as_resolved": "0.35 eV"}, "barrier for holes": {"bar": "missed, with an error in a change of 0.25 eV, or 0.09 without one junction with scandium, where predicting no change has 0.17 and the bar is half of that", "least_change_taken_as_resolved": "0.35 eV"}}, "failed": {"barrier for holes, counting one junction with scandium, which was then left out of the family": "an error in a change of 0.25 eV, against a bar of 0.09 and 0.17 for predicting no change"}}, "limits": "The atoms are at rest and the interfaces abrupt. Each layer is taken as coherent and uniform, whether or not it could be grown so. This method's gaps are mostly too small, by up to about 0.3 eV in cubic III–V compounds, 0.5 in cubic II–VI ones and 0.9 in ZnO, so it can close a narrow gap that is really open. An alloy's small cell can split its top valence bands without any strain, which lifts its valence edge. The small cell also mixes the valleys, so the conduction edge can lie 0.3 eV above the cell's lowest level, and is then uncertain by about 0.1.", "definition": "A barrier is the step in energy that a carrier meets in passing from the first layer into the second, as the mean of the superlattice's two interfaces. For electrons it is the second layer's conduction edge less the first's, and for holes the first layer's valence edge less the second's.", "barriers_eV": {"HSE06": {"electrons": -0.496, "holes": -0.48}, "HSE06 with spin–orbit coupling": {"electrons": -0.496, "holes": -0.48}}, "alignment_as_calculated": "of type I, with both carriers in the second layer", "first_layer": {"material": "In0.125Al0.875N", "cell": "one special quasirandom structure of 32 atoms", "unstrained_a_by_Vegards_law_A": 3.157, "mean_strain_in_plane_percent": 0.72, "strain_along_growth_axis_percent": -0.44, "mean_tensile_stress_in_plane_GPa": 2.6, "mean_bond_lengths_A": {"Al–N": 1.907, "In–N": 2.097}, "band_gap_eV": {"HSE06": 4.286, "HSE06 with spin–orbit coupling": 4.286}, "HSE06_valleys_above_conduction_edge_eV": {"Γ": [0.0], "U": [1.4, 1.42, 1.4], "K": [1.69], "M": [2.27, 2.29, 2.27]}, "r2SCAN_splitting_of_top_two_valence_bands_by_strain_and_the_cells_low_symmetry_eV": 0.123, "structure_before_relaxing": {"cell_A": [[10.256, 0.0, 0.0], [0.0, 6.324, 0.0], [0.0, -3.162, 5.445]], "symbols": ["In", "N", "Al", "N", "Al", "N", "In", "N", "Al", "N", "Al", "N", "Al", "N", "Al", "N", "Al", "N", "Al", "N", "Al", "N", "Al", "N", "Al", "N", "Al", "N", "Al", "N", "Al", "N"], "positions_A": [[1.282, -0.0, 1.815], [3.205, -0.0, 1.815], [3.846, 1.581, 0.907], [0.641, 1.581, 0.907], [1.282, -1.581, 4.537], [3.205, -1.581, 4.537], [3.846, -0.0, 3.63], [0.641, -0.0, 3.63], [1.282, 3.162, 1.815], [3.205, 3.162, 1.815], [3.846, 4.743, 0.907], [0.641, 4.743, 0.907], [1.282, 1.581, 4.537], [3.205, 1.581, 4.537], [3.846, 3.162, 3.63], [0.641, 3.162, 3.63], [6.41, -0.0, 1.815], [8.333, -0.0, 1.815], [8.974, 1.581, 0.907], [5.769, 1.581, 0.907], [6.41, -1.581, 4.537], [8.333, -1.581, 4.537], [8.974, -0.0, 3.63], [5.769, -0.0, 3.63], [6.41, 3.162, 1.815], [8.333, 3.162, 1.815], [8.974, 4.743, 0.907], [5.769, 4.743, 0.907], [6.41, 1.581, 4.537], [8.333, 1.581, 4.537], [8.974, 3.162, 3.63], [5.769, 3.162, 3.63]]}, "structure_after_relaxing": {"cell_A": [[10.256, 0.0, 0.0], [0.0, 6.324, 0.0], [0.0, -3.162, 5.444]], "symbols": ["In", "N", "Al", "N", "Al", "N", "In", "N", "Al", "N", "Al", "N", "Al", "N", "Al", "N", "Al", "N", "Al", "N", "Al", "N", "Al", "N", "Al", "N", "Al", "N", "Al", "N", "Al", "N"], "positions_A": [[1.264, -0.0, 1.799], [3.38, -0.0, 1.679], [3.88, 1.589, 0.893], [0.552, 1.716, 0.851], [1.21, -1.585, 4.554], [3.12, -1.703, 4.618], [3.908, 0.0, 3.683], [0.571, 0.0, 3.774], [1.255, 3.162, 1.803], [3.22, 3.162, 1.809], [3.88, 4.735, 0.893], [0.552, 4.608, 0.851], [1.21, 1.585, 4.554], [3.12, 1.703, 4.618], [3.804, 3.162, 3.649], [0.629, 3.162, 3.621], [6.45, 0.0, 1.781], [8.373, -0.0, 1.795], [8.928, 1.604, 0.902], [5.809, 1.591, 0.89], [6.459, -1.605, 4.533], [8.352, -1.605, 4.532], [8.915, 0.0, 3.647], [6.033, 0.0, 3.629], [6.395, 3.162, 1.816], [8.301, 3.162, 1.823], [8.928, 4.72, 0.902], [5.809, 4.733, 0.89], [6.459, 1.605, 4.533], [8.352, 1.605, 4.532], [8.965, 3.162, 3.62], [5.755, 3.162, 3.634]]}}, "second_layer": {"material": "GaN", "cell": "four atoms", "unstrained_a_by_Vegards_law_A": 3.182, "mean_strain_in_plane_percent": -0.83, "strain_along_growth_axis_percent": 0.52, "mean_tensile_stress_in_plane_GPa": -3.5, "mean_bond_lengths_A": {"Ga–N": 1.939}, "band_gap_eV": {"HSE06": 3.31, "HSE06 with spin–orbit coupling": 3.31}, "HSE06_valleys_above_conduction_edge_eV": {"Γ": [0.0], "U": [2.13, 2.19, 2.13], "M": [2.94, 3.15, 2.94], "K": [3.08]}, "r2SCAN_splitting_of_top_two_valence_bands_eV": 0.018, "structure_before_relaxing": {"cell_A": [[5.128, 0.0, 0.0], [0.0, 3.162, 0.0], [0.0, -1.581, 2.769]], "symbols": ["Ga", "N", "Ga", "N"], "positions_A": [[1.282, -0.0, 1.846], [3.205, -0.0, 1.846], [3.846, 1.581, 0.923], [0.641, 1.581, 0.923]]}, "structure_after_relaxing": {"cell_A": [[5.128, 0.0, 0.0], [0.0, 3.162, 0.0], [0.0, -1.581, 2.77]], "symbols": ["Ga", "N", "Ga", "N"], "positions_A": [[1.273, 0.0, 1.849], [3.214, 0.0, 1.853], [3.837, 1.581, 0.921], [0.65, 1.581, 0.917]]}}, "superlattice_before_relaxing": {"cell_A": [[10.256, 0.0, 0.0], [0.0, 6.324, 0.0], [0.0, 0.0, 21.968]], "symbols": ["In", "N", "Al", "N", "Al", "N", "In", "N", "Al", "N", "Al", "N", "Al", "N", "Al", "N", "Al", "N", "Al", "N", "Al", "N", "Al", "N", "Al", "N", "Al", "N", "Al", "N", "Al", "N", "In", "N", "Al", "N", "Al", "N", "In", "N", "Al", "N", "Al", "N", "Al", "N", "Al", "N", "Al", "N", "Al", "N", "Al", "N", "Al", "N", "Al", "N", "Al", "N", "Al", "N", "Al", "N", "Ga", "N", "Ga", "N", "Ga", "N", "Ga", "N", "Ga", "N", "Ga", "N", "Ga", "N", "Ga", "N", "Ga", "N", "Ga", "N", "Ga", "N", "Ga", "N", "Ga", "N", "Ga", "N", "Ga", "N", "Ga", "N", "Ga", "N", "Ga", "N", "Ga", "N", "Ga", "N", "Ga", "N", "Ga", "N", "Ga", "N", "Ga", "N", "Ga", "N", "Ga", "N", "Ga", "N", "Ga", "N", "Ga", "N", "Ga", "N", "Ga", "N", "Ga", "N"], "positions_A": [[1.264, -0.0, 1.799], [3.38, -0.0, 1.679], [3.88, 1.589, 0.893], [0.552, 1.716, 0.851], [1.21, 4.739, 4.554], [3.12, 4.621, 4.618], [3.908, -0.0, 3.683], [0.571, -0.0, 3.774], [1.255, 3.162, 1.803], [3.22, 3.162, 1.809], [3.88, 4.735, 0.893], [0.552, 4.608, 0.851], [1.21, 1.585, 4.554], [3.12, 1.703, 4.618], [3.804, 3.162, 3.649], [0.629, 3.162, 3.621], [6.45, -0.0, 1.781], [8.373, -0.0, 1.795], [8.928, 1.604, 0.902], [5.809, 1.591, 0.89], [6.459, 4.719, 4.533], [8.352, 4.719, 4.532], [8.915, -0.0, 3.647], [6.033, -0.0, 3.629], [6.395, 3.162, 1.816], [8.301, 3.162, 1.823], [8.928, 4.72, 0.902], [5.809, 4.733, 0.89], [6.459, 1.605, 4.533], [8.352, 1.605, 4.532], [8.965, 3.162, 3.62], [5.755, 3.162, 3.634], [1.264, 3.162, 7.243], [3.38, 3.162, 7.123], [3.88, 4.751, 6.338], [0.552, 4.878, 6.295], [1.21, 1.577, 9.998], [3.12, 1.459, 10.062], [3.908, 3.162, 9.127], [0.571, 3.162, 9.218], [1.255, -0.0, 7.248], [3.22, 0.0, 7.253], [3.88, 1.573, 6.338], [0.552, 1.446, 6.295], [1.21, 4.747, 9.998], [3.12, 4.865, 10.062], [3.804, 0.0, 9.093], [0.629, -0.0, 9.065], [6.45, 3.162, 7.226], [8.373, 3.162, 7.239], [8.928, 4.766, 6.346], [5.809, 4.753, 6.334], [6.459, 1.557, 9.977], [8.352, 1.557, 9.976], [8.915, 3.162, 9.091], [6.033, 3.162, 9.073], [6.395, -0.0, 7.26], [8.301, 0.0, 7.268], [8.928, 1.558, 6.346], [5.809, 1.571, 6.334], [6.459, 4.767, 9.977], [8.352, 4.767, 9.976], [8.965, 0.0, 9.064], [5.755, 0.0, 9.078], [1.273, 0.0, 12.738], [3.214, -0.0, 12.741], [3.837, 1.581, 11.809], [0.65, 1.581, 11.806], [1.273, 4.743, 15.508], [3.214, 4.743, 15.511], [3.837, 6.324, 14.579], [0.65, 0.0, 14.576], [1.273, 3.162, 18.278], [3.214, 3.162, 18.281], [3.837, 4.743, 17.349], [0.65, 4.743, 17.346], [1.273, 1.581, 21.048], [3.214, 1.581, 21.051], [3.837, 3.162, 20.119], [0.65, 3.162, 20.116], [1.273, 3.162, 12.738], [3.214, 3.162, 12.741], [3.837, 4.743, 11.809], [0.65, 4.743, 11.806], [1.273, 1.581, 15.508], [3.214, 1.581, 15.511], [3.837, 3.162, 14.579], [0.65, 3.162, 14.576], [1.273, 0.0, 18.278], [3.214, -0.0, 18.281], [3.837, 1.581, 17.349], [0.65, 1.581, 17.346], [1.273, 4.743, 21.048], [3.214, 4.743, 21.051], [3.837, 6.324, 20.119], [0.65, -0.0, 20.116], [6.401, 0.0, 12.738], [8.342, -0.0, 12.741], [8.965, 1.581, 11.809], [5.778, 1.581, 11.806], [6.401, 4.743, 15.508], [8.342, 4.743, 15.511], [8.965, 6.324, 14.579], [5.778, 0.0, 14.576], [6.401, 3.162, 18.278], [8.342, 3.162, 18.281], [8.965, 4.743, 17.349], [5.778, 4.743, 17.346], [6.401, 1.581, 21.048], [8.342, 1.581, 21.051], [8.965, 3.162, 20.119], [5.778, 3.162, 20.116], [6.401, 3.162, 12.738], [8.342, 3.162, 12.741], [8.965, 4.743, 11.809], [5.778, 4.743, 11.806], [6.401, 1.581, 15.508], [8.342, 1.581, 15.511], [8.965, 3.162, 14.579], [5.778, 3.162, 14.576], [6.401, 0.0, 18.278], [8.342, -0.0, 18.281], [8.965, 1.581, 17.349], [5.778, 1.581, 17.346], [6.401, 4.743, 21.048], [8.342, 4.743, 21.051], [8.965, 6.324, 20.119], [5.778, -0.0, 20.116]]}, "superlattice_after_relaxing": {"cell_A": [[10.256, 0.0, 0.0], [0.0, 6.324, 0.0], [0.0, 0.0, 21.968]], "symbols": ["In", "N", "Al", "N", "Al", "N", "In", "N", "Al", "N", "Al", "N", "Al", "N", "Al", "N", "Al", "N", "Al", "N", "Al", "N", "Al", "N", "Al", "N", "Al", "N", "Al", "N", "Al", "N", "In", "N", "Al", "N", "Al", "N", "In", "N", "Al", "N", "Al", "N", "Al", "N", "Al", "N", "Al", "N", "Al", "N", "Al", "N", "Al", "N", "Al", "N", "Al", "N", "Al", "N", "Al", "N", "Ga", "N", "Ga", "N", "Ga", "N", "Ga", "N", "Ga", "N", "Ga", "N", "Ga", "N", "Ga", "N", "Ga", "N", "Ga", "N", "Ga", "N", "Ga", "N", "Ga", "N", "Ga", "N", "Ga", "N", "Ga", "N", "Ga", "N", "Ga", "N", "Ga", "N", "Ga", "N", "Ga", "N", "Ga", "N", "Ga", "N", "Ga", "N", "Ga", "N", "Ga", "N", "Ga", "N", "Ga", "N", "Ga", "N", "Ga", "N", "Ga", "N", "Ga", "N"], "positions_A": [[1.244, -0.0, 1.778], [3.354, -0.0, 1.604], [3.887, 1.618, 0.877], [0.549, 1.737, 0.85], [1.213, 4.736, 4.559], [3.123, 4.628, 4.606], [3.89, -0.0, 3.629], [0.576, -0.0, 3.773], [1.262, 3.162, 1.816], [3.214, 3.162, 1.817], [3.887, 4.706, 0.877], [0.549, 4.587, 0.85], [1.213, 1.587, 4.559], [3.123, 1.696, 4.606], [3.805, 3.162, 3.651], [0.628, 3.162, 3.628], [6.458, 0.0, 1.808], [8.382, -0.0, 1.802], [8.928, 1.615, 0.918], [5.795, 1.593, 0.968], [6.453, 4.721, 4.543], [8.349, 4.72, 4.535], [8.918, -0.0, 3.654], [6.019, 0.0, 3.644], [6.398, 3.162, 1.856], [8.301, 3.162, 1.845], [8.928, 4.709, 0.918], [5.795, 4.731, 0.968], [6.453, 1.603, 4.543], [8.349, 1.604, 4.535], [8.964, 3.162, 3.632], [5.754, 3.162, 3.659], [1.254, 3.162, 7.288], [3.37, 3.162, 7.127], [3.874, 4.75, 6.331], [0.555, 4.869, 6.304], [1.214, 1.543, 10.021], [3.103, 1.439, 10.029], [3.903, 3.162, 9.143], [0.565, 3.162, 9.291], [1.254, 0.0, 7.246], [3.216, 0.0, 7.239], [3.874, 1.574, 6.331], [0.555, 1.455, 6.304], [1.214, 4.781, 10.021], [3.103, 4.885, 10.029], [3.81, 0.0, 9.067], [0.617, 0.0, 9.056], [6.446, 3.162, 7.224], [8.375, 3.162, 7.238], [8.929, 4.765, 6.343], [5.804, 4.75, 6.337], [6.452, 1.551, 9.953], [8.341, 1.551, 9.933], [8.912, 3.162, 9.09], [6.024, 3.162, 9.066], [6.391, 0.0, 7.248], [8.298, 0.0, 7.251], [8.929, 1.559, 6.343], [5.804, 1.574, 6.337], [6.452, 4.773, 9.953], [8.341, 4.773, 9.933], [8.963, 0.0, 9.037], [5.752, 0.0, 9.057], [1.274, 0.0, 12.759], [3.218, 0.0, 12.792], [3.832, 1.551, 11.824], [0.651, 1.561, 11.807], [1.274, 4.743, 15.503], [3.217, 4.738, 15.52], [3.845, 6.324, 14.608], [0.646, 0.0, 14.585], [1.277, 3.162, 18.249], [3.219, 3.162, 18.276], [3.843, 4.745, 17.356], [0.652, 4.749, 17.338], [1.276, 1.613, 21.028], [3.236, 1.602, 21.078], [3.843, 3.162, 20.106], [0.651, 3.162, 20.064], [1.27, 3.162, 12.719], [3.222, 3.162, 12.728], [3.832, 4.773, 11.824], [0.651, 4.763, 11.807], [1.274, 1.581, 15.503], [3.217, 1.586, 15.52], [3.838, 3.162, 14.575], [0.654, 3.162, 14.564], [1.276, -0.0, 18.282], [3.22, 0.0, 18.298], [3.843, 1.579, 17.356], [0.652, 1.575, 17.338], [1.276, 4.711, 21.028], [3.236, 4.722, 21.078], [3.834, 6.324, 20.146], [0.664, -0.0, 20.13], [6.395, 0.0, 12.709], [8.336, 0.0, 12.737], [8.965, 1.573, 11.794], [5.79, 1.578, 11.729], [6.404, 4.741, 15.496], [8.344, 4.74, 15.51], [8.962, 6.324, 14.578], [5.784, 0.0, 14.558], [6.407, 3.162, 18.277], [8.344, 3.162, 18.289], [8.967, 4.744, 17.355], [5.785, 4.745, 17.342], [6.408, 1.586, 21.068], [8.349, 1.586, 21.094], [8.965, 3.162, 20.132], [5.786, 3.162, 20.12], [6.395, 3.162, 12.695], [8.341, 3.162, 12.719], [8.965, 4.751, 11.794], [5.79, 4.747, 11.729], [6.404, 1.583, 15.496], [8.344, 1.584, 15.51], [8.966, 3.162, 14.567], [5.781, 3.162, 14.547], [6.406, 0.0, 18.289], [8.349, 0.0, 18.302], [8.967, 1.58, 17.355], [5.785, 1.579, 17.342], [6.408, 4.738, 21.068], [8.349, 4.738, 21.094], [8.969, 6.324, 20.151], [5.782, -0.0, 20.135]]}, "run_times": ["r²SCAN+rVV10 relaxation of a strained layer in VASP, 2 runs (4 to 32 atoms): 134 to 1,253 s each on 16 vCPUs (AMD EPYC).", "r²SCAN and HSE06 levels of a strained layer in VASP, 2 runs (4 to 32 atoms): 311 to 803 s each on 16 vCPUs (Intel Xeon).", "r²SCAN levels of a strained layer, without and with spin–orbit coupling, in VASP, 2 runs (4 to 32 atoms): 66 to 496 s each on 16 vCPUs (AMD EPYC, Intel Xeon).", "r²SCAN relaxation of the superlattice in VASP (128 atoms): 1,817 s on 60 vCPUs (AMD EPYC)."]}